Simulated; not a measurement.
{"formula": "K3Nb3O6(BO3)2", "space_group": "P31m", "property": "second-order optical susceptibility", "method": {"name": "r²SCAN perturbation theory to third order, for the electrons at low frequency with the ions held", "program": "The DFT code, with our own scripts for the figures over directions", "known_error": "In our tests on 17 crystals with gaps over 1.5 eV in r²SCAN, a main entry was typically 15% from the one measured with infrared light and at worst 3 times it, in NaNO₂, and small entries were far rougher."}, "notes": ["The response has local fields but no excitons, and keeps r²SCAN's own gap, which is about 2.9 eV on its k-mesh, though a mesh can miss the band edges.", "d is half of χ⁽²⁾, in Voigt's notation with x along a and z along c. Symmetry, and Kleinman's at low frequency, gives the entries that aren't listed, and all change sign in the inverted crystal.", "A powder's d is Kurtz and Perry's root mean square over orientations, which ignores phase matching. The largest d is a size, without its sign.", "The remaining notes are on the crystal's structure and ground state.", "The gap in r²SCAN is typically 20 to 30% too narrow, by our tests."], "values": {"powder_d_pm_per_V": 8.87, "largest_d_with_pump_and_harmonic_polarised_alike_pm_per_V": 16.8, "light_polarised_for_that_d": "along c", "d_pm_per_V": {"d33": 16.8, "d31": 3.48, "d11": 1.97}, "refractive_indices_for_light_polarised": {"across c": 2.027, "along c": 2.004}, "miller_ratio_pm_per_V": 0.305}, "structure": {"cell": {"a": 8.802, "c": 3.954}, "sites": [["K", "3c", 0.4039, 0, 0], ["Nb", "3c", 0.7538, 0, 0.4809], ["B", "2b", "1/3", "2/3", 0.5172], ["O", "3c", 0.1796, 0, 0.5126], ["O", "3c", 0.7379, 0, 0.0157], ["O", "6d", 0.1879, 0.6847, 0.5177]], "relaxed_in": "r²SCAN", "starting_structure": "a calculated one from the Materials Project"}, "ground_state": {"method": "r²SCAN", "program": "dft", "energy_above_hull_meV_per_atom": 0, "magnetic_order": "none"}, "notes_on_the_results": {"notes": ["Miller's ratio is the powder's d over the cube of the mean linear susceptibility. The run bounds its own numerical error at 0.02 pm/V in an entry of d."]}, "run_times": {"this_property": ["r²SCAN DFPT Raman tensors and χ⁽²⁾ with their ground state (20 atoms, 54 k-points, further k-points of its own for the field's response): 65 s on 16 vCPUs (AMD EPYC)."]}}